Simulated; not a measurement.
{"formula": "K3ZrSe3", "space_group": "C2/m", "property": "refractive index and optical absorption", "method": {"name": "r²SCAN+rVV10 by independent particles, moved to HSE06's gap, without excitons, local fields, phonons or spin–orbit coupling", "program": "dft", "known_error": "In our tests on 54 crystals with direct gaps over 1.2 eV, it missed the refractive index measured below the gap by 3% on average, while Abbe numbers were about a quarter too high, and absorption near the edge was often only half the measured."}, "notes": ["The onsets share the error of HSE06's gap. In our tests on 150 semiconductors to which it gave 1 to 4 eV, HSE06 missed the measured gap by 0.3 eV on average, and was up to about 1 eV too narrow in ionic ones."], "caution": "Some of these results are doubtful; see the notes after them.", "structure": {"cell": {"a": 8.866, "b": 13.456, "c": 8.078, "beta": 103.05}, "sites": [["K", "4g", 0, 0.1699, 0], ["K", "4h", 0, 0.2684, 0.5], ["K", "4i", 0.3939, 0, 0.1337], ["Zr", "4i", 0.1607, 0, 0.6387], ["Se", "4i", 0.1178, 0, 0.3061], ["Se", "8j", 0.2023, 0.3449, 0.2215]], "relaxed_in": "r²SCAN+rVV10", "starting_structure": "a guess, made by putting other elements into a known structure and scaling its cell"}, "values": {"refractive_index_at_long_wavelengths": 2.15, "electronic_permittivity": 4.6, "refractive_index_at_589_nm": 2.23, "refractive_index_at_589_nm_by_polarisation": {"at 15° from a": 2.12, "along b": 2.15, "at 28° from c": 2.43}, "birefringence_at_long_wavelengths": 0.211, "birefringence_at_589_nm": 0.31, "abbe_number": null, "onset_of_direct_absorption_at_1_per_μm_eV": 1.38, "onset_above_band_gap_eV": 0.34, "onset_of_direct_absorption_at_10_per_μm_eV": 3.35, "direct_absorption_at_589_nm_per_μm": 4.0, "efficiency_of_an_ideal_solar_cell_0.5_μm_thick_by_direct_absorption_percent": 23.1}, "ground_state": {"method": "r²SCAN+rVV10", "program": "dft", "energy_above_hull_meV_per_atom": 48, "magnetic_order": "none"}, "notes_on_the_results": {"notes": ["Every transition is moved up by 0.41 eV, which makes the least direct gap 1.12 eV, as in HSE06. The band gap in HSE06 is 1.04 eV, and without phonons nothing is absorbed between the two.", "The transition across r²SCAN+rVV10's least direct gap, at Γ, is forbidden or nearly so: its Kane energy 2|p|²/m is under 0.01 eV. The first transition at that point whose mean Kane energy is 1 eV or more lies 2.90 eV higher.", "Some polarisation reaches 1 per μm at 1.29 eV, and at 1.64 eV all of them do, a spread of 0.35 eV. The first polarisation lies nearly perpendicular to the bc plane and the last along b, 90° apart.", "Up to 8 eV, the mean ε₂, smoothed by 0.1 eV, has 6 peaks, of which the lowest in energy and the most prominent are 1.1 at 1.7 eV, 3.1 at 3.5 eV, 5.8 at 5.1 eV and 5.1 at 6.3 eV.", "Light of 589 nm lies above the direct gap, so the index there is the real part of a complex one, which we haven't tested and which can change fast with the wavelength. The mean index rises by 0.0430 from 656 to 486 nm, for an Abbe number of 28.6, which doesn't count, since the crystal absorbs at or near those wavelengths.", "Sunlight (AM1.5G) offers 46.2 mA/cm² above the band gap of 1.04 eV, of which a film 500 nm thick on a mirror, with no reflection at its front, absorbs 34.0 by direct transitions. With only the radiative loss of a perfect absorber with that gap, a film's efficiency would be 23.1%.", "The remaining notes are on the crystal's structure and ground state.", "At its size, the gap in r²SCAN+rVV10 is typically 20 to 40% too narrow, by our tests, and can be under half the real one."]}, "run_times": {"this_property": ["HSE06 single point with band energies (14 atoms, 36 k-points, bands at 4 k-points): 16 s on 32 vCPUs (AMD EPYC).", "r²SCAN+rVV10 single point with independent-particle optics (14 atoms, 84 k-points, 178 bands, k·p interpolation between the k-points): 54 s on 16 vCPUs (Intel Xeon).", "r²SCAN+rVV10 single point with independent-particle optics (14 atoms, 84 k-points, 1 k-point for the optics, 34 empty bands): 36 s on 16 vCPUs (Intel Xeon).", "Together these used 33 vCPU-minutes."]}}